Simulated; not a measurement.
{"formula": "EuCoGe3", "space_group": "I4mm", "property": "altermagnetism and spin splitting", "method": {"name": "r²SCAN", "program": "dft", "known_error": "Its classing of a given order agreed with a second analysis for all 137 antiferromagnets in our tests, so it is as sure as the calculated order and structure."}, "notes": ["These values belong to the calculated collinear order, which may well not be the real one, and another order would have others.", "In the calculated order, spins are opposed in half of the Eu–Eu pairs at 4.29 Å and in half at 5.78 Å. The real crystal's pattern can be another.", "The remaining notes are on the crystal's structure and ground state.", "r²SCAN puts Eu's filled 4f levels too high, which narrows the gap of a compound of divalent Eu or closes it, and its volume can be 5% too small. It also binds trivalent Eu too weakly, by about 0.6 eV for each Eu atom beyond its usual error, in our test against measurement.", "r²SCAN can choose the wrong magnetic order in a metal."], "values": {"is_altermagnet": false, "largest_spin_moment_within_a_sphere_μB": 6.71}, "structure": {"cell": {"a": 4.288, "c": 9.834}, "sites": [["Eu", "2a", 0, 0, 0], ["Co", "2a", 0, 0, 0.339], ["Ge", "2a", 0, 0, 0.5691], ["Ge", "4b", 0, 0.5, 0.2457]], "relaxed_in": "r²SCAN", "starting_structure": "a calculated one from the Materials Project"}, "ground_state": {"method": "r²SCAN", "program": "dft", "energy_above_hull_meV_per_atom": 0, "magnetic_order": "antiferromagnetic"}, "notes_on_the_results": {"notes": ["It isn't an altermagnet, since a translation takes one spin's atoms to the other's, which makes the two spins' bands the same at every k-point. None of the orders that were searched is one."]}}